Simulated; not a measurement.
{"formula": "NH4F·NH3", "space_group": "Pca2_1", "property": "lattice thermal conductivity", "of": {"temperature_K": 300}, "method": {"name": "the phonons' Boltzmann equation with three-phonon, four-phonon and isotope scattering, and wave-like tunnelling between branches, on forces from r²SCAN+rVV10", "program": "The DFT code, phono3py 4.13 and FourPhonon 1.3, with our own scripts for the force constants", "known_error": "In our tests near 300 K, some in PBEsol, crystals that were too anharmonic for this method or had imaginary modes came out at 0.3 to 4 times the measured value."}, "notes": ["The crystal is taken as perfectly ordered, and any mixing of its elements on one kind of site, as in a solid solution, would usually lower the conductivity, and greatly if their masses differ widely.", "An element's sites are numbered in the order in which the structure lists them.", "Wavevectors q are in the reciprocal axes of the conventional cell.", "The remaining notes are on the crystal's structure and ground state.", "In a crystal of molecules, the gap in r²SCAN+rVV10 was typically 35 to 45% narrower than by G₀W₀ in our tests."], "caution": "Some of these results are doubtful; see the notes after them.", "structure": {"cell": {"a": 8.044, "b": 5.58, "c": 7.344}, "sites": [["N", "4a", 0.1654, 0.0554, 0], ["N", "4a", 0.1627, 0.4677, 0.381], ["H", "4a", 0.0612, 0.1011, 0.076], ["H", "4a", 0.0596, 0.4112, 0.3126], ["H", "4a", 0.1259, 0.5723, 0.4874], ["H", "4a", 0.1318, 0.9568, 0.8858], ["H", "4a", 0.2269, 0.2143, 0.9565], ["H", "4a", 0.2317, 0.5733, 0.2966], ["H", "4a", 0.2477, 0.9552, 0.078], ["F", "4a", 0.1051, 0.8029, 0.6915]], "relaxed_in": "r²SCAN+rVV10", "starting_structure": "a calculated one from the Materials Project"}, "values": {"conductivity_W_per_m_K": null}, "ground_state": {"method": "r²SCAN+rVV10", "program": "dft", "energy_above_hull_meV_per_atom": 0, "magnetic_order": "none"}, "notes_on_the_results": {"notes": ["The conductivity isn't settled, since at 300 K the calculated widths of its phonons are on average 32.0% of their frequencies, counting none as over 100%, and we trust this perturbation theory only up to 8%. Without four-phonon scattering, whose calculated rates are unsure once they are so high, the mean width would be 9.0%. The fitted force constants give no imaginary phonon.", "Much of the heat would pass by tunnelling between modes, which this method overestimates in a crystal of weakly bound layers, chains or molecules. The solution itself came to 2.12 W/(m K), as a mean over directions. That and the figures below may be far off, and count as no values. In our tests, crystals that were too anharmonic mostly came out at 0.4 to 0.9 times their measured conductivities, but CuI at 4 times. The force constants were fitted to the forces in 70 randomly displaced supercells, with Born charges found by perturbation theory with r²SCAN.", "By direction, the solution came to 2.14 W/(m K) along a, 1.75 along b and 2.46 along c. The lowest isn't settled, since much of it is tunnelling between modes, which this method overestimates across weakly bound layers or chains. The middle principal value, 2.14, may be too high, since 89% of it is tunnelling between modes, which this method overestimates across weakly bound chains or molecules.", "The heat capacity is 2.03 MJ/(m³ K). In displacements as large as classical thermal motion's, the cubic forces are 24% of the harmonic ones. The strongest bonds set that figure, which says little of a loosely held atom. Over all the modes, most of which carry little heat, the phonons' widths are on average 32.0% of their frequencies, and would be 9.0% without four-phonon scattering. Four-phonon collisions make 33% of the scattering of those that carry the heat.", "Half of the heat is carried by phonons below 52 cm⁻¹, and nine tenths below 167, in a spectrum that reaches 3506 and whose widest gap runs from 1789 to 2632. Half is carried by free paths of over 2.0 nm, in modes that hold 1.2% of the heat capacity. Half is carried by phonons that are faster than 2.2 km/s, and half by those that live longer than 0.78 ps. These medians follow whichever modes still carry the heat, so more scattering can raise them.", "By frequency, 48% of the heat is carried below 50 cm⁻¹, and from there, in steps of 25 cm⁻¹, the shares are 18, 13, 7, 3, 3, 2, 1 and 2%, with 4% above 250. By branch, counted from the lowest at each wavevector, the first 6 carry 21, 19, 21, 4, 3 and 1%, and the other 114 together 30%.", "These are the 8 modes with the largest shares of the heat on this mesh of 125 wavevectors, each with its number of equivalent wavevectors, its frequency, speed and lifetime, and their joint share: branch 3 at q = (1/5, 0, 0), ×2, 45 cm⁻¹, 5.2 km/s, 2.7 ps, 8.5%; branch 3 at q = (0, 0, 1/5), ×2, 49 cm⁻¹, 4.9 km/s, 1.8 ps, 5.7%; branch 3 at q = (0, 1/5, 0), ×2, 56 cm⁻¹, 4.3 km/s, 0.83 ps, 2.9%; branch 1 at q = (1/5, 1/5, 0), ×4, 29 cm⁻¹, 2.6 km/s, 1.4 ps, 2.6%; branch 2 at q = (0, 0, 1/5), ×2, 27 cm⁻¹, 2.8 km/s, 2.5 ps, 2.6%; branch 2 at q = (1/5, 0, 1/5), ×4, 33 cm⁻¹, 2.5 km/s, 1.6 ps, 2.5%; branch 1 at q = (0, 1/5, 1/5), ×4, 35 cm⁻¹, 2.3 km/s, 1.7 ps, 2.4%; branch 2 at q = (1/5, 1/5, 0), ×4, 42 cm⁻¹, 2.6 km/s, 1.2 ps, 2.3%. The modes nearest Γ also stand for the longer waves that the mesh misses, so their shares, and those of the lowest frequencies, depend on the mesh. The four-phonon rates are sampled at random, so the lifetime and share of a mode that is scattered mostly that way can be far off.", "It would be 8% higher without four-phonon scattering, the same with one isotope of each element, and the same by relaxation times, which treat every collision as resisting the flow. Tunnelling between modes gives 88% of it, or 1.9 W/(m K), which is left out of the shares of the heat above. In grains of 100 nm, whose walls scatter every phonon, it is 2.11 W/(m K), or 100% as much. That includes 1.9 W/(m K) of tunnelling, which was calculated again with the walls' scattering added to the modes' widths. Of the heat in those grains, tunnelling aside, half is carried below 55 cm⁻¹ and nine tenths below 171, and the lowest three branches carry 59%. Tunnelling isn't calculated again for the mean values without four-phonon scattering and with one isotope of each element, but is held at 1.9 W/(m K).", "By the fitted force constants, the lowest optical mode at Γ is 66 cm⁻¹, with 60% of its kinetic energy on N (31% on N2 and 29% on N1), 26% on F and 14% on H; and the lowest mode of the waves that double the cell, at q = (0, 1/2, 0), is 44 cm⁻¹, with 45% of its kinetic energy on F, 44% on N (27% on N2 and 17% on N1) and 11% on H. A mode can be low because its atoms are heavy, so these shares needn't show which atom is held most loosely.", "At 300 K its phonons are strongly damped. Heat then also shifts their frequencies, which is left out, and can change the value by a third or more. The widths and the four-phonon share may be too high, and the conductivity too low, since the crystal has stiff bonds, with phonons up to 3506 cm⁻¹, and where such bonds swing, as in a molecular ion, this method can overstate four-phonon scattering. Hydrogen's zero-point motion is large, and its effect on the force constants is left out. In our test, r²SCAN gave LiH 1.5 times its measured conductivity, and NaH 3 times a pressed pellet's.", "A separate calculation of its harmonic spectrum, by frozen waves, found no imaginary mode at its own wavevectors."]}, "run_times": {"this_property": ["Drawing of randomly displaced supercells: 6 s on 4 vCPUs (AMD EPYC).", "r²SCAN+rVV10 single point, 74 runs: from 5 s (120 atoms, 4 k-points) to 43 s (200 atoms, 2×2×2 k-mesh) on 16 vCPUs, summing to 15 min.", "r²SCAN DFPT permittivity and Born charges with their ground state (40 atoms, 36 k-points, further k-points of its own for the field's response): 18 s on 16 vCPUs (Intel Xeon).", "phono3py and FourPhonon, phonon Boltzmann transport with three-phonon scattering and randomly sampled four-phonon processes, after a fit of force constants to given forces (40 atoms, 125 three-phonon q-points): 6.1 min on 16 vCPUs (AMD EPYC).", "Together these used 5.7 vCPU-hours."]}}